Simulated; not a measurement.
{"formula": "SrBiGaO5", "space_group": "C2/c", "property": "band gap under pressure", "method": {"name": "r²SCAN, from cells of slightly less and more volume with the shape and atoms relaxed, at 0 K", "program": "dft", "known_error": "In our tests of r²SCAN on nine mostly stiff crystals without moments, the gap's dE/d ln V was on average 1.0 eV from the measured one and its dE/dP 7 meV per GPa, though a soft crystal's error per GPa can be many times that."}, "notes": ["The slopes leave out spin–orbit coupling, which can change them.", "The remaining notes are on the crystal's structure and ground state.", "The gap in r²SCAN is typically 20 to 30% too narrow, by our tests."], "caution": "Some of these results are doubtful; see the notes after them.", "structure": {"cell": {"a": 7.015, "b": 9.51, "c": 7.6, "beta": 114.2}, "sites": [["Sr", "4e", 0, 0.3388, 0.25], ["Bi", "4a", 0, 0, 0], ["Ga", "4e", 0, 0.6887, 0.25], ["O", "4e", 0, 0.083, 0.25], ["O", "8f", 0.1067, 0.2041, 0.6089], ["O", "8f", 0.1869, 0.4383, 0.9207]], "relaxed_in": "r²SCAN", "starting_structure": "a calculated one from the Alexandria database"}, "values": {"gap_slope_with_pressure_meV_per_GPa": 70.8, "gap_slope_with_log_volume_eV": -6.32, "least_direct_gap_slope_with_log_volume_eV": -6.32, "hydrostatic_bulk_modulus_GPa": 89.2}, "ground_state": {"method": "r²SCAN", "program": "dft", "energy_above_hull_meV_per_atom": 10, "band_gap_eV": 1.62, "band_gap_with_spin_orbit_eV": 1.65, "magnetic_order": "none"}, "notes_on_the_results": {"notes": ["With 2% less and more volume (steps of 0.02 in ln V), and the shape and atoms relaxed, the pressure changes by +1.85 and −1.72 GPa, which is a bulk modulus of 89.2 GPa. Each 1% of volume changes a by 0.56%, b by 0.18% and c by 0.45%, and the angles too.", "The r²SCAN gap changes by +127 meV when squeezed and by −126 meV when stretched, so dE/d ln V is −6.32 eV and dE/dP is 70.8 meV per GPa.", "The gap stays direct, so the least direct gap has nearly the same slope.", "In this method a strain lowers the structure's energy, so it is mechanically unstable, and these results are for it with its symmetry kept."]}, "run_times": {"this_property": ["r²SCAN relaxation in a fixed cell, 7 runs (16 atoms, 180 k-points): from 14 s (3 steps) to 23 s (4 steps) on 16 vCPUs (AMD EPYC), summing to 2.1 min.", "r²SCAN single point with band energies, 3 runs (16 atoms, 45 k-points, bands at 56 k-points): 7 to 8 s each on 16 vCPUs (AMD EPYC), summing to 23 s.", "Together these used 40 vCPU-minutes."]}}